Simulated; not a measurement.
{"formula": "Ba3MgPtO6", "space_group": "R-3c", "property": "band gap", "method": {"name": "HSE06, without phonons or spin–orbit coupling, but for the values that name the coupling", "program": "dft", "known_error": "We have no test on such crystals, and in our tests on nine compounds of Pd, Pt or Ir without moments, none an oxide, fluoride or chloride, HSE06 missed the measured gap by 0.3 eV on average, either way."}, "notes": ["If this gap lies between the filled and the empty d levels of Pt, excitations within that shell can absorb light far below it.", "HSE06's band edges were sought on its k-mesh, at points where the ground state's bands lie at or near their edges, and where its own levels pointed to a narrower gap. So a place that symmetry doesn't fix is usually taken from those bands, and is only rough.", "The change that spin–orbit coupling makes to the gap is from HSE06 made self-consistent with it.", "Coordinates of k are in the reciprocal axes of the conventional cell."], "values": {"band_gap_eV": 4.39, "gap_type": "indirect", "valence_top_at": "zone-boundary point k = (0.5, 0.5, 0)", "conduction_bottom_at": "near k = (0.33, 0, 0.13)", "least_direct_gap_eV": 4.44, "least_direct_gap_at": "Γ", "band_gap_with_spin_orbit_eV": 4.3, "least_direct_gap_with_spin_orbit_eV": 4.35}, "structure": {"cell": {"a": 10.156, "c": 11.356}, "sites": [["Ba", "18e", 0.3633, 0, 0.25], ["Mg", "6a", 0, 0, 0.25], ["Pt", "6b", 0, 0, 0], ["O", "36f", 0.0172, 0.1619, 0.3836]], "relaxed_in": "r²SCAN", "starting_structure": "a guess, made by putting other elements into another crystal's structure, and relaxing or resizing it with learned potentials"}, "ground_state": {"method": "r²SCAN", "program": "dft", "energy_above_hull_meV_per_atom": 0, "band_gap_eV": 3.09, "band_gap_with_spin_orbit_eV": 2.98, "magnetic_order": "none"}, "run_times": {"this_property": ["HSE06 single point with band energies, 2 runs (22 atoms, 3×3×3 k-mesh): 36 s (bands at 2 k-points) and 43 s (bands at 4 k-points) on 16 vCPUs (AMD EPYC).", "HSE06+SOC single point with band energies (22 atoms, 3×3×3 k-mesh, bands at 2 k-points): 4.9 min on 16 vCPUs (AMD EPYC).", "Together these used 99 vCPU-minutes."]}}